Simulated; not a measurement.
{"formula": "Ba3CePu2O9", "space_group": "P-3m1", "property": "effective masses", "method": {"name": "r²SCAN without spin–orbit coupling or phonons, as the bare bands' conductivity masses, averaged over each edge's carriers at 300 K", "program": "The DFT code and BoltzTraP2 26.3.1"}, "notes": ["A carrier's mass is the harmonic mean over directions.", "The distance to the next band is the least at one k-point, among the states within 0.1 eV of the edge.", "The moments are held in their order, which a real crystal may have lost at 300 K. Another order, even of nearly the same energy, can halve or double a heavy mass.", "Values are capped at 50 mₑ. A heavier mass is only rough, and the interpolation's noise can make it far too light.", "In reality an actinide's 5f bands are much changed by spin–orbit coupling and by correlation, which are left out, so the figures for any edge that is made of them are only a rough guide.", "The remaining notes are on the crystal's structure and ground state.", "A partly filled 5f shell has several states in r²SCAN, and a calculation can end in one that is up to 0.1 eV per atom above the lowest, with another gap and another ranking of the magnetic orders.", "r²SCAN puts the filled 5f levels of plutonium too high and the empty ones too low, so the real gap may be much wider than r²SCAN's, as it was by 1.5 to 2 eV in our tests of three dioxides.", "r²SCAN can choose the wrong magnetic order, or give one to a crystal that really has none."], "caution": "Some of these results are doubtful; see the notes after them.", "values": {"electron_mass_mₑ": "over 50", "electron_masses_by_direction_mₑ": {"in the ab plane": "over 50", "along c": "over 50"}, "electron_density_of_states_mass_mₑ": 37, "effective_density_of_conduction_states_at_300_K_per_cm3": 5.8e+21, "conduction_bottom_at": "L", "distance_to_the_next_conduction_band_of_its_spin_eV": 0.24, "hole_mass_mₑ": "over 50", "hole_masses_by_direction_mₑ": {"in the ab plane": "over 50", "along c": "over 50"}, "hole_density_of_states_mass_mₑ": 33, "effective_density_of_valence_states_at_300_K_per_cm3": 4.8e+21, "valence_top_at": "K", "distance_to_the_next_valence_band_of_its_spin_eV": 0.26}, "structure": {"cell": {"a": 6.238, "c": 7.632}, "sites": [["Ba", "1a", 0, 0, 0], ["Ba", "2d", "1/3", "2/3", 0.3313], ["Ce", "1b", 0, 0, 0.5], ["Pu", "2d", "1/3", "2/3", 0.8346], ["O", "3e", 0.5, 0, 0], ["O", "6i", 0.1677, 0.8323, 0.6692]], "relaxed_in": "r²SCAN", "starting_structure": "a calculated one from the Alexandria database"}, "ground_state": {"method": "r²SCAN", "program": "dft", "energy_above_hull_meV_per_atom": 45, "magnetic_order": "antiferromagnetic"}, "notes_on_the_results": {"notes": ["Electrons, whose edge lies at L: 8700 mₑ in the ab plane and 140 along c, with a harmonic mean of 420. Their density-of-states mass, with all bands and valleys, is 37.5 mₑ. At the edge's own wavevector, the next band of its spin lies 0.27 eV higher. Among the states within 0.1 eV of the edge, that vertical distance falls to about 0.24 eV.", "Holes, whose edge lies at K: 2900 mₑ in the ab plane and 71 along c, with a harmonic mean of 200. Their density-of-states mass, with all bands and valleys, is 33.1 mₑ. At the edge's own wavevector, the next band of its spin lies 0.42 eV lower. Among the states within 0.1 eV of the edge, that vertical distance falls to about 0.26 eV.", "HSE06 puts the valence top at Γ, so the holes' masses may differ from these.", "The gap of these bands, 0.57 eV, is well under HSE06's, 3.18, so their edges may be other states than the real ones, or have other shapes.", "The conduction band may be cerium's 4f, which r²SCAN misplaces.", "The remaining notes are on the crystal's structure and ground state.", "The ground state's moments on plutonium are the spins alone, without the orbital moments that spin–orbit coupling brings. The real moments on plutonium, and their order, may be quite different, or they may vanish."], "on_the_method": {"known_error": "We have no test on magnets or on bands as narrow as its electrons' and holes', whose masses depend strongly on the functional, and whose real carriers often hop as small polarons."}}, "run_times": {"this_property": ["r²SCAN single point with band energies, 4 runs (15 atoms, 144 k-points, spin-polarised): from 39 s (bands at 40 k-points) to 3.5 min (bands at 320 k-points) on 16 vCPUs, summing to 9.1 min.", "BoltzTraP2, band interpolation and Boltzmann transport (15 atoms, 22 bands, 38 irreducible k-points): 7 s on 4 vCPUs (AMD EPYC).", "Together these used 2.4 vCPU-hours."]}}